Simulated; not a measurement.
{"formula": "MgCd4S5", "space_group": "I-4", "property": "infrared spectrum", "method": {"name": "r²SCAN+rVV10, from the harmonic vibrations at Γ and the Born charges, with the response to a field in r²SCAN", "program": "dft", "known_error": "In our tests of r²SCAN on 200 measured infrared and Raman lines of 41 crystals, half of the frequencies were within 1.6% and nine in ten within 7%, soft ones worst, but no intensity was compared with a measurement."}, "notes": ["By symmetry, the optical modes are 6A, seen in Raman spectra alone; and 7B + 7E, seen in both Raman and infrared spectra.", "Only a few kinds of bond are examined in naming a mode's motion, so it may also stretch others.", "The lines are at their harmonic, transverse frequencies. Stability away from Γ wasn't calculated. Intensities are areas, averaged over directions and for a mole of the formula as it's written. A relative one has the largest as 100, and is null where symmetry forbids the line. Brackets give the direction of the field that is absorbed. Only the main shares of the kinetic energy are given.", "The remaining notes are on the crystal's structure and ground state.", "The gap in r²SCAN+rVV10 is typically 20 to 30% too narrow, by our tests."], "values": {"infrared_active_lines": 14, "strongest_line_cm-1": 249, "its_intensity_km_per_mol": 1238, "total_intensity_km_per_mol": 2936, "highest_polar_longitudinal_frequency_cm-1": 369, "lines": [{"frequency_cm-1": 59, "symmetry": "B (∥ c)", "relative_intensity": 0, "raman_active": true, "kinetic_energy": "Cd 88%"}, {"frequency_cm-1": 59, "symmetry": "A", "relative_intensity": null, "raman_active": true, "kinetic_energy": "Cd 88%"}, {"frequency_cm-1": 66, "symmetry": "E (⊥ c)", "relative_intensity": 0, "raman_active": true, "kinetic_energy": "Cd 86%"}, {"frequency_cm-1": 71, "symmetry": "A", "relative_intensity": null, "raman_active": true, "kinetic_energy": "Cd 89%"}, {"frequency_cm-1": 83, "symmetry": "E (⊥ c)", "relative_intensity": 0, "raman_active": true, "kinetic_energy": "Cd 75%, S 16%"}, {"frequency_cm-1": 96, "symmetry": "B (∥ c)", "relative_intensity": 0, "raman_active": true, "kinetic_energy": "Cd 73%, S 17%"}, {"frequency_cm-1": 134, "symmetry": "A", "relative_intensity": null, "raman_active": true, "kinetic_energy": "Cd 98%"}, {"frequency_cm-1": 178, "symmetry": "B (∥ c)", "relative_intensity": 6, "raman_active": true, "kinetic_energy": "Cd 39%, S 34%, Mg 27%"}, {"frequency_cm-1": 181, "symmetry": "E (⊥ c)", "relative_intensity": 14, "raman_active": true, "kinetic_energy": "Cd 38%, S 36%, Mg 26%"}, {"frequency_cm-1": 249, "symmetry": "E (⊥ c)", "relative_intensity": 100, "raman_active": true, "kinetic_energy": "S 80%, Cd 15%", "motion": "stretches Cd–S"}, {"frequency_cm-1": 249, "symmetry": "B (∥ c)", "relative_intensity": 50, "raman_active": true, "kinetic_energy": "S 79%, Cd 16%", "motion": "stretches Cd–S"}, {"frequency_cm-1": 266, "symmetry": "A", "relative_intensity": null, "raman_active": true, "kinetic_energy": "S 88%", "motion": "stretches Cd–S"}, {"frequency_cm-1": 273, "symmetry": "E (⊥ c)", "relative_intensity": 0, "raman_active": true, "kinetic_energy": "S 93%", "motion": "stretches Cd–S"}, {"frequency_cm-1": 278, "symmetry": "B (∥ c)", "relative_intensity": 1, "raman_active": true, "kinetic_energy": "S 97%", "motion": "stretches Cd–S"}, {"frequency_cm-1": 280, "symmetry": "A", "relative_intensity": null, "raman_active": true, "kinetic_energy": "S 95%"}, {"frequency_cm-1": 282, "symmetry": "B (∥ c)", "relative_intensity": 3, "raman_active": true, "kinetic_energy": "S 87%", "motion": "stretches Cd–S"}, {"frequency_cm-1": 290, "symmetry": "E (⊥ c)", "relative_intensity": 2, "raman_active": true, "kinetic_energy": "S 92%", "motion": "stretches Cd–S"}, {"frequency_cm-1": 295, "symmetry": "A", "relative_intensity": null, "raman_active": true, "kinetic_energy": "S 92%", "motion": "stretches Cd–S"}, {"frequency_cm-1": 345, "symmetry": "E (⊥ c)", "relative_intensity": 41, "raman_active": true, "kinetic_energy": "Mg 54%, S 46%", "motion": "stretches Mg–S"}, {"frequency_cm-1": 347, "symmetry": "B (∥ c)", "relative_intensity": 19, "raman_active": true, "kinetic_energy": "Mg 51%, S 49%", "motion": "stretches Mg–S"}]}, "structure": {"cell": {"a": 9.181, "c": 5.81}, "sites": [["Mg", "2a", 0, 0, 0], ["Cd", "8g", 0.1005, 0.2981, 0.5008], ["S", "2c", 0, 0.5, 0.25], ["S", "8g", 0.0966, 0.8053, 0.7585]], "relaxed_in": "r²SCAN+rVV10", "starting_structure": "a calculated one, made by putting other elements into a structure from the Materials Project or the Crystallography Open Database and relaxing it with the learned potential PET-OMat"}, "ground_state": {"method": "r²SCAN+rVV10", "program": "dft", "energy_above_hull_meV_per_atom": 14, "magnetic_order": "none"}, "notes_on_the_results": {"notes": ["The Born charges, as means over directions and each element's atoms, are 1.93 for Mg, 2.14 for Cd and −2.10 for S."]}, "run_times": {"this_property": ["r²SCAN+rVV10 finite-difference Γ-point phonons with their ground state (10 atoms, 81 k-points): 60 s on 16 vCPUs (AMD EPYC).", "r²SCAN DFPT permittivity and Born charges with their ground state (10 atoms, 81 k-points, further k-points of its own for the field's response): 35 s on 16 vCPUs (AMD EPYC).", "Together these used 25 vCPU-minutes."]}}